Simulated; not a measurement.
{"formula": "PbSnTe2", "space_group": "R3m", "property": "vacancy", "of": {"defect": "Pb vacancy", "charge": 0}, "method": {"name": "r²SCAN+rVV10 supercell, relaxed in a fixed cell", "program": "dft", "known_error": "In 25 pure metals the vacancy's energy was 0.3 eV from the measured one on average and up to 1.1 eV off, and five vacancies other than O's in compounds with a gap were 0.2 to 1.1 eV too low; no alloy or metallic compound was checked, and of magnetic compounds only two oxides, whose O vacancies were 0.3 and 0.9 eV too high."}, "notes": ["It is in a supercell of 64 atoms that repeats every 13.0 Å.", "In the compound the chemical potential of Pb is at most its element's, and wherever it is lower, the vacancy costs less by as much.", "This functional tends to spread holes that may really be localised, with a distortion and a deep level, and no starting structure was made to localise a single one.", "Only the neutral defect was calculated, though in a crystal with a gap a charged one may cost less.", "The values leave out spin–orbit coupling.", "The remaining notes are on the crystal's structure and ground state.", "Without spin–orbit coupling, the gap in r²SCAN+rVV10 of a compound of Pb, Bi or Po can be far wider than the real one, as it is in PbTe and Bi₂Te₃.", "With spin–orbit coupling a gap in r²SCAN+rVV10 is usually too narrow, so it needn't be nearer the real one than the gap without."], "caution": "Some of these results are doubtful; see the notes after them.", "values": {"formation_energy_with_its_atom_put_in_its_element_eV": 0.73, "the_same_with_no_atom_moved_eV": 1.03, "element_as": "fcc Pb (space group Fm-3m)", "change_of_net_moment_muB": 0.0}, "structure": {"cell": {"a": 4.42, "c": 24.235}, "sites": [["Pb", "3a", 0, 0, 0], ["Sn", "3a", 0, 0, 0.172], ["Te", "3a", 0, 0, 0.5937], ["Te", "3a", 0, 0, 0.7713]], "relaxed_in": "r²SCAN+rVV10", "starting_structure": "a calculated one from the Alexandria database"}, "ground_state": {"method": "r²SCAN+rVV10", "program": "dft", "energy_above_hull_meV_per_atom": 58, "magnetic_order": "none"}, "notes_on_the_results": {"notes": ["Relaxing moves the nearest atoms: 6 Te by 0.01 Å outwards.", "The crystal's gap in r²SCAN+rVV10 is 0.33 eV, and the vacancy leaves 2.0 holes in the valence band or near it. Electrons or holes crowd the band of so small a cell, and an estimate of that, 0.20 eV, has been taken off the energy. Even so, the vacancy's energy can lie 0.5 eV from a lone one's.", "A learned potential (PET-OMat) gave DFT its first guess. It also pushed the atoms around this vacancy to look for other minima, and the lowest that it reached in that way led DFT to a higher form. Three further starting structures for DFT had a new bond between two of the vacancy's anions. Those gave no clearly lower form. Also relaxed: the same site from a pushed guess, 0.50 eV higher (its largest move is Pb's 2.36 Å and its shortest new contact is Pb–Te at 3.31 Å).", "The remaining notes are on the crystal's structure and ground state.", "Another structure of this formula, one from the Materials Project in space group R-3m, lies 53 meV per atom below the crystal."]}, "run_times": {"this_property": ["The learned potential PET-OMat, relaxations of a supercell with a vacancy (63 atoms, 1 defect position): 21 s on 16 vCPUs (Intel Xeon).", "r²SCAN+rVV10 relaxation in a fixed cell, 6 runs (9 k-points): from 53 s (64 atoms, 7 steps) to 2.0 min (63 atoms, 5 steps) on 16 vCPUs (AMD EPYC), summing to 8.3 min.", "r²SCAN+rVV10 single point, 12 runs (63 atoms): from 31 s (9 k-points) to 1.9 min (9 k-points, spin-polarised) on 16 vCPUs (AMD EPYC), summing to 14 min.", "r²SCAN+rVV10 single point, 2 runs (4 atoms): 6 s (144 k-points) and 10 s (432 k-points) on 4 vCPUs (AMD EPYC).", "Together these used 6.1 vCPU-hours.", "Its runs, timed or not, include those on the perfect crystal, but not any shared ones behind its element's energy."]}}